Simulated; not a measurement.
{"material": "ZrPd₃ on GaN(0001)", "family": "contacts to nitride semiconductors", "design": {"semiconductor": "GaN", "face": "(0001)", "contact": "ZrPd3"}, "name": "ZrPd₃ on GaN(0001)", "semiconductor": "GaN", "semiconductor_face": "(0001)", "contact": "ZrPd3", "contact_structure": "relaxed from COD 1523504", "contact_space_group": "P6_3/mmc", "spin": "none, so any magnetic order is left out", "terminating_element": null, "segregated_element": null, "method": "Periodic cells of alternating semiconductor and contact, each with two interfaces and its own orientation of the contact, which takes the strain. The learned potential PET-MAD chose each cell's endings and arrangement. Our DFT code then relaxed all but the semiconductor's middle in r²SCAN (PAW, 480 eV). A barrier joins r²SCAN's Fermi level to the bulk's HSE06 band edges through the electrostatic potential in that middle, with spin–orbit coupling in the valence edge. It is the named face's, and the interface energy is the mean of that face's and the opposite one's. The interface energy is against the bulk semiconductor and the strained contact, whose strain energy is the learned potential's, at the chemical potentials given, which are in the middle of any range that is left free, and against the pure element for any added atoms. That with no reservoir has each cell at the potentials that favour it least, of those that the two crystals allow. A relaxation has settled once its forces are under 0.12 eV/Å and the next step promises under 0.03 eV, or once they are under 0.35 eV/Å and two steps have gained under 0.03 eV.", "check_against_measurements": {"summary": "This method failed its comparison with measurements on such contacts. Against published electron barriers of 13 contacts on GaN and AlN, it was 1.16 eV off (root mean square), though studies of n-type and p-type layers differ by more than that among themselves. Within one study, the difference between two contacts was 1.00 eV off, which is worse than the 0.42 eV of predicting none. AlGaN₂, BN, most compounds and interface energies are unchecked. That comparison came before the search was made to favour stoichiometric faces, and a rerun of most of its cases was still worse than predicting none. The calculated gaps of GaN and AlN are 3.15 and 5.61 eV, against a measured 3.43 (Liu et al., MRS Proceedings) and 6.02 (Physical Review B 82, 075208, 2010). So these values are this method's, and aren't known to be a real contact's.", "properties": {}}, "notes": ["with one cell, the barrier is that of the arrangement found, and another search could give a different one", "on this polar face the barrier is rough, as the potential's slope in the semiconductor's middle is followed in a straight line to the face", "every interface is clean and at 0 K; the search lets the outer 3 to 4 Å of each crystal mix, which for a reactive metal can take up most or all of the contact, as that may be only 11 Å thick", "the search is short and can miss the lowest arrangement, and the barriers have no image lowering or band bending", "the k-mesh is shifted to leave out the zone's centre, so states at a band's very edge aren't sampled; a negative barrier means that the Fermi level lies in the band, and its size is rough", "VASP supplied the band edges' small steps from the k-mesh to the true extrema, and the spin–orbit shift", "in choosing the cells, any more or less N than a stoichiometric face has was priced at whichever end of the semiconductor's range of chemical potentials favours it least", "the search could add or remove outer atoms, so the element that meets the contact needn't be the one that usually ends this face"], "electron_barrier_eV": 1.16, "hole_barrier_eV": 2.0, "hse06_band_gap_eV": 3.15, "interface_energy_J_per_m2": 1.51, "interface_energy_with_no_reservoir_J_per_m2": 1.51, "values_are": "means over the cells", "cells_without_a_result": 0, "barrier_standard_error_eV": 0.27, "barrier_standard_error_is": "from the 0.27 eV by which such a contact's cells usually scatter", "chemical_potentials_against_the_elements_eV": {"Ga": -0.65, "N": -0.65, "Zr": -1.72, "Pd": -0.57}, "cells": [{"contact_face": "(0001)", "contact_strains_percent": [-2.1, -2.1], "area_angstrom2": 26.4, "formula": "Ga27N27Pd21Zr7", "electron_barrier_eV": 1.16, "hole_barrier_eV": 2.0, "interface_energy_J_per_m2": 1.51, "rough_electron_barrier_at_the_opposite_face_eV": 0.79, "k_mesh": [6, 6, 1], "largest_force_eV_per_angstrom": 0.02, "relaxation_settled": true, "thickest_mixed_layer_angstrom": 0.0, "contact_atoms": 28, "contact_atoms_over_3.6_angstrom_from_the_semiconductors": 20, "structure_from_the_learned_potential": {"lattice_angstrom": [[0.0, 5.523, 0.0], [-4.783, -2.761, 0.0], [1.583, -0.923, 40.158]], "species": ["Zr", "Pd", "Pd", "Pd", "Pd", "Pd", "Pd", "Zr", "N", "N", "N", "Ga", "Ga", "Ga", "N", "N", "N", "Ga", "Ga", "Ga", "N", "N", "N", "Ga", "Ga", "Ga", "N", "N", "N", "Ga", "Ga", "Ga", "N", "N", "N", "Ga", "Ga", "Ga", "N", "N", "N", "Ga", "Ga", "Ga", "N", "N", "N", "Ga", "Ga", "Ga", "N", "N", "N", "Ga", "Ga", "Ga", "N", "N", "Ga", "Ga", "Ga", "N", "Zr", "Pd", "Pd", "Pd", "Pd", "Pd", "Pd", "Zr", "Zr", "Pd", "Pd", "Pd", "Pd", "Pd", "Pd", "Zr", "Zr", "Pd", "Pd", "Pd"], "cartesian_positions_angstrom": [[-4.78, 0.919, -15.29], [-4.791, -1.804, -15.194], [-2.415, 2.268, -15.193], [-2.349, -0.471, -15.197], [-3.912, -0.425, -12.972], [-4.045, 2.345, -12.969], [-1.593, 3.607, -12.97], [-1.589, 0.923, -12.255], [-0.078, 0.047, -10.735], [-1.589, 2.665, -10.733], [-3.101, 0.048, -10.731], [-3.262, 1.886, -10.039], [-4.698, -0.874, -10.04], [-1.589, 4.511, -10.04], [-3.199, 1.85, -8.108], [-4.766, -0.911, -8.109], [-1.59, 4.587, -8.109], [-3.178, 0.005, -7.451], [-0.004, 0.006, -7.451], [-1.591, 2.754, -7.451], [-3.185, 0.001, -5.514], [-0.001, 0.002, -5.514], [-1.593, 2.759, -5.514], [0.003, 1.842, -4.862], [-1.592, -0.921, -4.862], [-3.188, 1.842, -4.862], [0.0, 1.841, -2.917], [-1.594, -0.92, -2.917], [-3.188, 1.841, -2.917], [-3.188, 0.0, -2.277], [0.0, 0.0, -2.277], [-1.594, 2.761, -2.277], [-3.188, 0.0, -0.32], [0.0, 0.0, -0.32], [-1.594, 2.761, -0.32], [0.0, 1.841, 0.32], [-1.594, -0.92, 0.32], [-3.188, 1.841, 0.32], [0.0, 1.841, 2.277], [-1.594, -0.92, 2.277], [-3.188, 1.841, 2.277], [-3.188, 0.0, 2.917], [0.0, 0.0, 2.917], [-1.594, 2.761, 2.917], [-3.189, -0.001, 4.882], [-0.001, -0.0, 4.88], [-1.596, 2.76, 4.868], [-0.008, 1.844, 5.502], [-1.594, -0.929, 5.501], [-3.183, 1.845, 5.502], [-4.802, -0.915, 7.468], [-3.177, 1.85, 7.468], [-1.594, -0.938, 7.468], [-1.597, 2.761, 8.142], [-3.191, -0.001, 8.049], [-0.002, 5.522, 8.062], [-3.193, -0.002, 9.976], [-0.004, -0.002, 10.003], [-1.611, -0.839, 10.715], [-4.708, -0.952, 10.716], [-3.258, 1.786, 10.716], [-1.599, 2.759, 10.225], [-1.602, 2.757, 13.133], [-4.008, -1.405, 13.124], [-1.58, -0.004, 13.126], [-4.006, 1.398, 13.124], [-0.8, 4.131, 15.471], [-3.194, 2.763, 15.473], [-0.814, 1.373, 15.474], [-3.197, -0.008, 15.51], [-4.791, 2.756, 17.91], [-2.387, 4.118, 17.844], [-2.39, 1.399, 17.844], [-0.033, 2.756, 17.844], [-0.808, 1.38, 20.218], [-3.189, 2.759, 20.22], [-0.805, 4.132, 20.22], [-3.196, -0.005, 20.206], [-1.605, 2.756, 22.714], [-4.017, -1.404, 22.561], [-1.574, -0.011, 22.56], [-4.003, 1.407, 22.562]]}, "structure_relaxed_in_r2scan": {"lattice_angstrom": [[0.0, 5.523, 0.0], [-4.783, -2.761, 0.0], [1.582, -0.926, 40.039]], "species": ["Zr", "Pd", "Pd", "Pd", "Pd", "Pd", "Pd", "Zr", "N", "N", "N", "Ga", "Ga", "Ga", "N", "N", "N", "Ga", "Ga", "Ga", "N", "N", "N", "Ga", "Ga", "Ga", "N", "N", "N", "Ga", "Ga", "Ga", "N", "N", "N", "Ga", "Ga", "Ga", "N", "N", "N", "Ga", "Ga", "Ga", "N", "N", "N", "Ga", "Ga", "Ga", "N", "N", "N", "Ga", "Ga", "Ga", "N", "N", "Ga", "Ga", "Ga", "N", "Zr", "Pd", "Pd", "Pd", "Pd", "Pd", "Pd", "Zr", "Zr", "Pd", "Pd", "Pd", "Pd", "Pd", "Pd", "Zr", "Zr", "Pd", "Pd", "Pd"], "cartesian_positions_angstrom": [[-4.772, 0.923, -15.212], [-4.79, -1.801, -15.14], [-2.405, 2.273, -15.145], [-2.344, -0.462, -15.144], [-3.9, -0.424, -12.918], [-4.05, 2.346, -12.924], [-1.59, 3.595, -12.924], [-1.585, 0.923, -12.328], [-0.076, 0.042, -10.711], [-1.59, 2.673, -10.709], [-3.114, 0.046, -10.714], [-3.259, 1.882, -10.048], [-4.71, -0.879, -10.044], [-1.594, 4.52, -10.048], [-3.2, 1.847, -8.093], [-4.771, -0.914, -8.091], [-1.595, 4.589, -8.093], [-3.182, 0.004, -7.457], [-0.006, 0.003, -7.457], [-1.595, 2.754, -7.458], [-3.186, 0.001, -5.506], [-0.003, 0.001, -5.506], [-1.594, 2.758, -5.507], [0.001, 1.841, -4.868], [-1.594, -0.922, -4.868], [-3.19, 1.841, -4.868], [0.0, 1.841, -2.917], [-1.594, -0.92, -2.917], [-3.188, 1.841, -2.917], [-3.188, 0.0, -2.277], [0.0, 0.0, -2.277], [-1.594, 2.761, -2.277], [-3.188, 0.0, -0.32], [0.0, 0.0, -0.32], [-1.594, 2.761, -0.32], [0.0, 1.841, 0.32], [-1.594, -0.92, 0.32], [-3.188, 1.841, 0.32], [0.0, 1.841, 2.277], [-1.594, -0.92, 2.277], [-3.188, 1.841, 2.277], [-3.188, 0.0, 2.917], [0.0, 0.0, 2.917], [-1.594, 2.761, 2.917], [-3.189, -0.0, 4.874], [-0.001, -0.0, 4.874], [-1.595, 2.761, 4.857], [-0.01, 1.846, 5.508], [-1.595, -0.931, 5.508], [-3.18, 1.846, 5.508], [-4.804, -0.909, 7.459], [-3.17, 1.851, 7.459], [-1.596, -0.943, 7.459], [-1.596, 2.761, 8.164], [-3.19, -0.0, 8.065], [-0.002, 5.522, 8.065], [-3.19, -0.0, 9.978], [-0.002, 0.0, 9.977], [-1.599, -0.824, 10.738], [-4.7, -0.966, 10.735], [-3.274, 1.79, 10.735], [-1.597, 2.761, 10.23], [-1.594, 2.758, 13.072], [-4.016, -1.397, 13.135], [-1.562, -0.02, 13.136], [-3.985, 1.414, 13.135], [-0.792, 4.133, 15.475], [-3.188, 2.768, 15.475], [-0.806, 1.378, 15.475], [-3.188, 0.001, 15.457], [-4.785, 2.758, 17.839], [-2.378, 4.113, 17.82], [-2.382, 1.4, 17.82], [-0.031, 2.755, 17.821], [-0.804, 1.38, 20.18], [-3.186, 2.757, 20.181], [-0.802, 4.132, 20.178], [-3.191, -0.006, 20.17], [-1.598, 2.758, 22.612], [-4.008, -1.409, 22.509], [-1.565, -0.009, 22.51], [-4.0, 1.406, 22.511]]}}], "run_times": ["structure search with the learned potential PET-MAD (82 atoms): 361 s on 16 vCPUs (Intel Xeon).", "r²SCAN relaxation in our DFT code (82 atoms): 194 s on 16 vCPUs (AMD EPYC).", "r²SCAN single point in our DFT code (82 atoms): 292 s on 16 vCPUs (AMD EPYC)."]}